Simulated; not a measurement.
{"material": "amorphous SiO₂/largely crystalline HfO₂ with an oxide layer of 75% Ge and 25% Nb", "family": "dipole layers between amorphous silica and largely crystalline hafnia", "design": {"dopant": "Nb", "codopant": "Ge", "share": 75}, "added_cations_1e14_per_cm2": {"Ge": 5.44, "Nb": 1.81}, "method": "Learned potentials made this structure. NEP89 quenched the two films, and PET-MAD relaxed them, and then, with every mass set to 25 u, melted the middle of the stack at 5000 K, held it at 3200 K for 4.5 ps, cooled it to 1400 K in 9 ps and then to 100 K, and relaxed it. r²SCAN at 500 eV (PAW, Γ point, dipole correction) then relaxed it for up to 12 steps, towards 0.12 eV/Å. Atoms tagged 0 stayed where the potentials put them, and those tagged 2 moved as one body. The undoped stacks' and crystalline oxides' values were calculated beforehand in the DFT code, with the same PAW files. A threshold shift is the vacuum step of a blank, which is the same stack with a layer of HfO₂, less this stack's.", "check_against_measurements": "This method missed its check: for six elements, differences between mean shifts were 0.32 V off, where 0.25 was allowed and predicting no change gives 0.44. That supports a large change's direction, and not its size. The other quantities are unchecked. No measured shift was compared for Ge. No measured shift was compared for Nb.", "limits": "There is no silicon channel, gate metal or fixed charge, and the layer was put at the interface by hand. The potentials have no explicit long-range electrostatics. PET-MAD's energies favour large dipoles more than r²SCAN's do, so it probably exaggerates differences between layers. The slab's free faces can set its gap. The melt's height is fixed by an assumed volume for each oxide, which the added thickness mostly repeats.", "note": "This is one small glass. Its step scatters from glass to glass by 0.6 to 1.2 V, depending on the layer, so only the mean of many is a prediction. A state's shares are as the DFT code divides it among the atoms, and another division would give other shares.", "zero_of_the_shifts": "The blank only adds HfO₂ to HfO₂, which should shift nothing, yet its vacuum step lies 0.26 ± 0.05 V from that of the stack with no layer, for an unknown cause. So the zero of these shifts is unsure by about that much, and those from the blank were mostly more negative than the measured ones. This layer's mean shift is negative from the blank and positive from the stack with no layer, so the calculation doesn't show which way it moves a threshold.", "threshold_shift_of_all_cells_V": {"mean": -0.084, "standard_error": 0.078, "cells": 128, "mean_from_the_stack_with_no_layer": 0.18}, "r2SCAN": {"vacuum_step_hafnia_less_silica_eV": -1.191, "slab_gap_eV": 3.726, "highest_filled_state_shares": {"O": 0.95, "Si": 0.03, "Hf": 0.01, "Nb": 0.0, "Ge": 0.0}, "lowest_empty_state_shares": {"O": 0.34, "Si": 0.01, "Hf": 0.12, "Nb": 0.53, "Ge": 0.0}, "threshold_shift_V": -0.237, "largest_force_left_eV_per_angstrom": 0.104, "dopants": {"Ge": {"effective_coordination_number": 4.11, "oxygen_bond_angstrom": 1.764, "share_of_its_oxygens_on_Si": 0.33, "share_of_its_oxygens_on_Hf": 0.57}, "Nb": {"effective_coordination_number": 4.74, "oxygen_bond_angstrom": 1.926, "share_of_its_oxygens_on_Si": 0.0, "share_of_its_oxygens_on_Hf": 0.9}}, "Si_O_Si_bridges": 41, "oxygens_on_one_Si": 14, "O_O_bonds": 0}, "structure_from_the_learned_potentials": {"cell_angstrom": [10.5, 10.5, 29.0], "elements": "O Si Si Si O O O Si O O O Si Si O Si O Si Si Si O Si O O Si O O O Si Si O O O O O Si O O Si O O Si O O O O Si O O Si O O O O Si O Si O O O Si Si O O Si O O O O O O O O O O O O O O O Hf O O O Hf O O O Hf O O Hf O Hf O O O O Hf O O O Hf O O Hf O O Hf Hf Hf O O O Hf O Hf O O O O O Hf Hf Hf Hf O O O Hf Hf O O Hf O O O Hf Hf Hf O Hf O O O O Nb O O O Ge Ge O Ge O O O O O O Ge Ge O O O O O Ge O Nb", "tags": "0011110000011011100100011010011000111010011111001101010011111000110111101221211111121212122121112112222112212112212122121212211112221222112122211111111111111111111111111", "positions_angstrom": [[3.377, 3.662, 5.752], [4.443, 4.417, 6.736], [7.076, 6.488, 8.949], [3.381, 3.19, 20.322], [8.772, 4.514, 12.174], [1.68, 7.501, 12.272], [4.053, 10.207, 8.201], [3.452, 9.07, 7.198], [10.32, 10.194, 5.566], [0.429, 7.787, 6.849], [9.6, 4.135, 7.064], [4.318, 1.968, 11.547], [4.61, 0.253, 9.529], [0.727, 4.237, 5.108], [2.808, 2.42, 17.741], [5.647, 0.944, 12.154], [0.51, 7.645, 11.138], [1.226, 7.245, 8.197], [0.24, 4.218, 8.182], [3.482, 3.179, 14.875], [5.361, 7.169, 6.68], [0.87, 9.965, 8.021], [9.397, 2.346, 5.075], [8.686, 9.101, 10.397], [0.799, 1.234, 9.9], [4.699, 8.564, 6.294], [8.035, 2.408, 11.312], [9.644, 3.925, 5.477], [10.428, 0.563, 8.696], [1.189, 0.396, 12.416], [9.133, 10.184, 9.246], [4.219, 6.012, 6.613], [7.773, 5.666, 7.708], [6.551, 6.678, 5.688], [9.27, 5.995, 12.542], [2.619, 5.142, 13.26], [2.72, 2.435, 11.688], [0.819, 9.331, 6.521], [1.205, 9.264, 14.838], [2.749, 7.837, 8.036], [1.814, 3.294, 5.955], [7.984, 7.655, 9.746], [5.928, 1.596, 14.769], [1.238, 2.145, 17.946], [10.485, 6.053, 13.665], [1.563, 6.445, 13.512], [6.019, 4.172, 6.344], [0.948, 5.666, 8.294], [6.219, 9.977, 11.555], [6.014, 10.174, 9.892], [9.992, 1.498, 7.442], [1.802, 10.052, 17.503], [1.41, 1.772, 5.545], [4.918, 4.212, 9.665], [2.364, 9.515, 6.07], [7.235, 5.285, 6.198], [3.346, 0.488, 14.18], [5.004, 2.568, 10.089], [0.983, 7.847, 9.645], [1.262, 1.688, 11.433], [9.327, 3.351, 11.118], [4.112, 3.984, 8.261], [5.928, 7.349, 8.208], [10.37, 1.303, 5.861], [10.11, 6.314, 11.182], [0.174, 2.798, 11.847], [1.483, 3.366, 7.553], [7.81, 9.865, 11.532], [3.67, 0.531, 10.733], [9.945, 3.81, 9.592], [3.911, 4.964, 10.702], [8.346, 4.826, 5.082], [8.793, 5.704, 16.506], [3.406, 5.305, 22.108], [10.405, 0.054, 22.104], [1.933, 3.813, 20.218], [6.905, 7.832, 21.917], [4.705, 4.092, 20.002], [0.852, 1.614, 15.01], [3.18, 7.913, 19.829], [5.089, 6.753, 20.169], [3.225, 3.99, 17.566], [8.606, 3.494, 20.107], [10.406, 3.831, 23.493], [1.639, 6.553, 20.325], [8.654, 2.537, 23.865], [4.795, 5.47, 16.275], [1.656, 1.168, 22.387], [0.614, 7.417, 17.541], [5.155, 7.79, 23.873], [3.406, 3.83, 23.49], [3.881, 1.421, 16.89], [5.157, 1.167, 22.387], [3.54, 1.994, 19.159], [1.436, 1.169, 20.331], [6.97, 9.67, 19.423], [3.404, 2.578, 21.904], [7.102, 2.493, 13.293], [4.256, 9.456, 19.27], [1.659, 4.977, 23.924], [3.406, 0.052, 22.101], [8.656, 6.423, 22.404], [1.655, 2.537, 23.858], [6.212, 9.01, 14.346], [0.021, 7.349, 19.406], [8.656, 10.234, 23.921], [10.406, 5.307, 22.112], [6.862, 7.753, 19.698], [10.405, 9.087, 23.5], [8.261, 0.162, 18.113], [6.687, 6.888, 15.155], [5.156, 2.536, 23.859], [10.398, 2.582, 21.906], [6.951, 5.131, 16.076], [5.156, 4.976, 23.923], [1.966, 8.33, 16.42], [10.397, 7.834, 21.918], [8.653, 7.791, 23.879], [2.221, 6.808, 14.958], [6.904, 2.58, 21.905], [4.021, 8.635, 16.145], [8.655, 1.17, 22.39], [6.757, 3.145, 19.726], [5.158, 6.419, 22.401], [6.907, 3.829, 23.492], [6.487, 4.488, 18.122], [6.218, 7.252, 17.8], [6.944, 1.722, 18.33], [5.176, 0.51, 18.63], [3.406, 9.085, 23.496], [6.908, 5.305, 22.109], [1.657, 10.232, 23.918], [0.062, 3.085, 19.716], [5.155, 10.232, 23.919], [1.653, 7.791, 23.871], [8.658, 4.978, 23.925], [2.943, 4.861, 15.629], [4.7, 5.513, 18.313], [6.906, 9.085, 23.499], [6.271, 5.186, 9.677], [1.656, 6.42, 22.401], [6.907, 0.052, 22.104], [3.403, 7.83, 21.916], [8.601, 6.851, 20.096], [1.432, 8.988, 19.884], [5.812, 8.476, 16.128], [9.256, 0.27, 16.434], [10.429, 4.811, 18.618], [4.945, 3.269, 12.538], [1.588, 0.288, 14.121], [9.666, 1.691, 15.501], [7.064, 4.073, 14.474], [4.195, 4.914, 12.427], [9.675, 9.293, 18.879], [5.225, 6.116, 13.102], [5.498, 1.441, 20.359], [8.026, 6.991, 12.809], [1.048, 4.602, 15.995], [9.98, 8.847, 11.346], [10.082, 4.625, 16.899], [6.39, 7.487, 13.335], [9.288, 3.05, 16.565], [3.265, 6.937, 18.085], [5.667, 8.518, 11.963], [6.375, 10.026, 17.038], [9.623, 1.275, 19.17], [4.27, 1.649, 15.094], [8.69, 1.72, 14.073], [0.765, 0.05, 18.957]]}, "structure_after_r2SCAN": {"cell_angstrom": [10.5, 10.5, 29.0], "elements": "O Si Si Si O O O Si O O O Si Si O Si O Si Si Si O Si O O Si O O O Si Si O O O O O Si O O Si O O Si O O O O Si O O Si O O O O Si O Si O O O Si Si O O Si O O O O O O O O O O O O O O O Hf O O O Hf O O O Hf O O Hf O Hf O O O O Hf O O O Hf O O Hf O O Hf Hf Hf O O O Hf O Hf O O O O O Hf Hf Hf Hf O O O Hf Hf O O Hf O O O Hf Hf Hf O Hf O O O O Nb O O O Ge Ge O Ge O O O O O O Ge Ge O O O O O Ge O Nb", "tags": "0011110000011011100100011010011000111010011111001101010011111000110111101221211111121212122121112112222112212112212122121212211112221222112122211111111111111111111111111", "positions_angstrom": [[3.377, 3.662, 5.752], [4.443, 4.417, 6.736], [7.07, 6.481, 8.95], [3.36, 3.056, 20.234], [8.752, 4.454, 12.131], [1.666, 7.417, 12.236], [4.053, 10.207, 8.201], [3.452, 9.07, 7.198], [10.32, 10.194, 5.566], [0.429, 7.787, 6.849], [9.6, 4.135, 7.064], [4.33, 1.938, 11.52], [4.624, 0.236, 9.525], [0.727, 4.237, 5.108], [2.797, 2.302, 17.645], [5.652, 0.903, 12.131], [0.488, 7.598, 11.122], [1.226, 7.245, 8.197], [0.24, 4.218, 8.182], [3.494, 3.102, 14.789], [5.361, 7.169, 6.68], [0.87, 9.965, 8.021], [9.397, 2.346, 5.075], [8.687, 9.084, 10.406], [0.821, 1.244, 9.869], [4.699, 8.564, 6.294], [8.039, 2.35, 11.24], [9.644, 3.925, 5.477], [10.428, 0.563, 8.696], [1.204, 0.356, 12.348], [9.149, 10.174, 9.265], [4.219, 6.012, 6.613], [7.773, 5.666, 7.708], [6.551, 6.678, 5.688], [9.24, 5.935, 12.497], [2.577, 5.042, 13.192], [2.734, 2.416, 11.658], [0.819, 9.331, 6.521], [1.211, 9.184, 14.738], [2.749, 7.837, 8.036], [1.814, 3.294, 5.955], [7.983, 7.648, 9.741], [5.95, 1.574, 14.718], [1.229, 2.022, 17.853], [10.459, 5.979, 13.618], [1.542, 6.349, 13.459], [6.019, 4.172, 6.344], [0.948, 5.666, 8.294], [6.221, 9.933, 11.539], [6.018, 10.132, 9.878], [9.992, 1.498, 7.442], [1.809, 9.962, 17.395], [1.41, 1.772, 5.545], [4.932, 4.186, 9.653], [2.364, 9.515, 6.07], [7.235, 5.285, 6.198], [3.367, 0.407, 14.093], [5.019, 2.54, 10.066], [0.955, 7.853, 9.635], [1.274, 1.674, 11.407], [9.328, 3.299, 11.08], [4.112, 3.984, 8.261], [5.928, 7.349, 8.208], [10.37, 1.303, 5.861], [10.079, 6.27, 11.139], [0.18, 2.778, 11.825], [1.483, 3.366, 7.553], [7.814, 9.853, 11.542], [3.684, 0.496, 10.731], [9.945, 3.787, 9.574], [3.908, 4.937, 10.672], [8.346, 4.826, 5.082], [8.793, 5.634, 16.452], [3.385, 5.178, 22.011], [10.384, -0.073, 22.008], [1.912, 3.678, 20.14], [6.884, 7.705, 21.82], [4.679, 3.965, 19.937], [0.879, 1.537, 14.94], [3.158, 7.794, 19.74], [5.075, 6.632, 20.077], [3.21, 3.872, 17.482], [8.588, 3.371, 20.029], [10.385, 3.704, 23.396], [1.615, 6.445, 20.226], [8.633, 2.41, 23.768], [4.792, 5.372, 16.215], [1.634, 1.041, 22.29], [0.602, 7.296, 17.441], [5.134, 7.663, 23.776], [3.385, 3.703, 23.393], [3.884, 1.327, 16.792], [5.136, 1.04, 22.29], [3.519, 1.871, 19.064], [1.418, 1.029, 20.232], [6.956, 9.565, 19.316], [3.383, 2.452, 21.807], [7.122, 2.456, 13.239], [4.246, 9.34, 19.201], [1.638, 4.85, 23.827], [3.384, -0.075, 22.005], [8.635, 6.296, 22.308], [1.634, 2.41, 23.761], [6.133, 8.935, 14.281], [0.002, 7.245, 19.302], [8.635, 10.107, 23.824], [10.385, 5.18, 22.015], [6.841, 7.653, 19.613], [10.384, 8.96, 23.403], [8.251, 0.057, 18.001], [6.673, 6.819, 15.083], [5.135, 2.409, 23.762], [10.377, 2.456, 21.809], [6.949, 5.072, 16.023], [5.135, 4.849, 23.826], [1.945, 8.238, 16.33], [10.376, 7.707, 21.822], [8.632, 7.664, 23.782], [2.217, 6.711, 14.893], [6.883, 2.453, 21.808], [3.991, 8.55, 16.121], [8.634, 1.043, 22.293], [6.744, 3.032, 19.637], [5.137, 6.292, 22.304], [6.886, 3.702, 23.396], [6.474, 4.386, 18.059], [6.235, 7.145, 17.712], [6.941, 1.609, 18.264], [5.166, 0.387, 18.544], [3.385, 8.958, 23.4], [6.887, 5.178, 22.012], [1.636, 10.106, 23.821], [0.039, 2.968, 19.625], [5.134, 10.105, 23.822], [1.632, 7.664, 23.774], [8.636, 4.851, 23.828], [2.941, 4.77, 15.562], [4.678, 5.383, 18.252], [6.885, 8.958, 23.402], [6.274, 5.172, 9.673], [1.635, 6.293, 22.304], [6.886, -0.075, 22.008], [3.382, 7.703, 21.819], [8.578, 6.755, 19.995], [1.417, 8.872, 19.765], [5.782, 8.378, 16.07], [9.265, 0.195, 16.334], [10.429, 4.689, 18.531], [4.956, 3.237, 12.497], [1.607, 0.212, 14.046], [9.691, 1.622, 15.42], [7.079, 4.038, 14.413], [4.166, 4.856, 12.394], [9.66, 9.185, 18.761], [5.148, 6.093, 13.069], [5.466, 1.323, 20.271], [7.988, 6.92, 12.744], [1.041, 4.512, 15.897], [9.96, 8.794, 11.369], [10.084, 4.545, 16.815], [6.361, 7.424, 13.283], [9.294, 2.97, 16.484], [3.255, 6.81, 18.004], [5.679, 8.455, 11.892], [6.369, 9.938, 16.936], [9.611, 1.163, 19.056], [4.281, 1.573, 15.01], [8.713, 1.681, 13.995], [0.749, -0.053, 18.835]]}, "run_times": ["melt and quench of 2 cells with the learned potential PET-MAD, 64 runs (169 atoms): 3,325 to 6,371 s each on 4 vCPUs (AMD EPYC, Intel Xeon).", "r²SCAN relaxation, 128 runs (169 atoms): 109 to 1,990 s each on 16 vCPUs (AMD EPYC, Intel Xeon).", "HSE06 single point, 4 runs (169 atoms): 419 to 728 s each on 16 vCPUs (AMD EPYC, Intel Xeon)."]}